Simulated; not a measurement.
{"formula": "Ga2SbP", "space_group": "P-4m2", "property": "band gap", "method": {"name": "HSE06, without phonons or spin–orbit coupling, but for the values that name the coupling", "program": "dft"}, "notes": ["The change that spin–orbit coupling makes to the gap is from HSE06 made self-consistent with it.", "In our tests on 16 gaps under 4 eV, HSE06 with the coupling was 0.2 eV narrower than measured on average, and it can be 1 eV narrower in an ionic crystal."], "values": {"band_gap_eV": 0.86, "gap_type": "direct", "valence_top_at": "Γ", "conduction_bottom_at": "Γ", "least_direct_gap_eV": 0.86, "band_gap_with_spin_orbit_eV": 0.68, "least_direct_gap_with_spin_orbit_eV": 0.68}, "structure": {"cell": {"a": 4.075, "c": 5.787}, "sites": [["Ga", "2g", 0, 0.5, 0.2761], ["Sb", "1a", 0, 0, 0], ["P", "1c", 0.5, 0.5, 0.5]], "relaxed_in": "r²SCAN+rVV10", "starting_structure": "a calculated one from the Open Quantum Materials Database"}, "ground_state": {"method": "r²SCAN+rVV10", "program": "dft", "energy_above_hull_meV_per_atom": 77, "band_gap_eV": 0.5, "band_gap_with_spin_orbit_eV": 0.33, "magnetic_order": "none"}, "notes_on_the_results": {"on_the_method": {"known_error": "In our tests on 27 semiconductors to which it gave under 1 eV, HSE06 missed the measured gap by 0.2 eV on average."}}, "run_times": {"this_property": ["HSE06 single point with band energies (4 atoms, 245 k-points, bands at 3 k-points): 19 s on 16 vCPUs (AMD EPYC).", "HSE06 single point (4 atoms, 32 k-points): 7 s on 16 vCPUs (AMD EPYC).", "HSE06+SOC single point (4 atoms, 32 k-points): 16 s on 16 vCPUs (AMD EPYC).", "Together these used 11 vCPU-minutes."]}}